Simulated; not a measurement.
{"step": "CH2C(O)CHCO* → CHC(O)CHCO* + H*", "face": "Co(0001)", "about": "Part of a network of reactions for the thermal atomic layer deposition of Co on itself. The slab was cut from the crystal at rev-vdW-DF2's lattice (a = 2.478, c = 4.003 Å), and is 6.0 Å thick, with its lowest 50% of atoms held. It's a magnet in rev-vdW-DF2, with up to 1.7 μB on an atom, and the learned potentials that proposed its structures take no spin. In rev-vdW-DF2's tests of this slab with Cl, CO and an adatom, a finer k-mesh than the energies' moved an energy of adsorption by up to 0.02 eV (1.2%), a wider cell (where the site was the same) by 0.01 eV (0.7%), and more held layers by 0.02 eV (0.9%), where the percentages are of those energies' mean size. r²SCAN+rVV10 makes the clean slab a stronger magnet than rev-vdW-DF2 does (1.80 μB an atom against 1.67), and can stand apart on it: counted from CH₄ and H₂, it puts a C atom 0.67 eV higher, against at most 0.13 on the pure metals without spin.", "method": "Plane-wave PAW DFT in our DFT code. rev-vdW-DF2 made the structures and vibrations, from starts that learned potentials proposed, and r²SCAN+rVV10, optB88-vdW and RPBE are single points on those structures. optB88-vdW is close kin to rev-vdW-DF2, so their agreement shows little, and RPBE has no dispersion, so it binds large fragments too weakly. A star marks what is adsorbed. Each fragment is alone in its cell on a clean face, where a film that grows is crowded and rough. Energies are electronic, with no zero-point energy unless they say so. The slab is Co64, with its lowest 32 atoms held, in a cell of 0.85 nm² by 22.5 Å, with a dipole correction. Its k-mesh is 2×2 shifted for structures and 3×3 shifted for energies, which are extrapolated from a Gaussian smearing of 0.2 eV. Each energy had a search for lower electronic states. rev-vdW-DF2's also tested for a magnet, and the other methods have spin only where it found one. Wavenumbers are with the slab held still, so by the reduced mass the stretch of a bond to one of its atoms is too low, by up to about half where that atom is much the lighter. Reactants and products are each at their lowest found, and apart, from runs that aren't among those timed here. Atoms count as bonded within 1.22 times the sum of their covalent radii plus 0.1 Å, and hollows of different stacking aren't told apart.", "search": "The learned potential PET-MAD began 18 scans and 40 guesses with the bonds half made, and refined the lowest, which it also tried at 24 other places. Another learned potential climbed from 32 copies of the lowest tops. DFT tried 3 of the lowest paths, and a lower one may exist. Moves between sites and conformers are taken to be faster than the step. One calculator jumped between all these structures, which is the likely cause of any warning on its trajectory's energy.", "known_errors": ["Against 15 barriers of small molecules on Ru, Rh, Ir and NiAl, derived from measurements (three are those of functionals that match molecular beams, one of them RPBE), the mean absolute error was 0.41 eV (46% of the mean size) in rev-vdW-DF2, 0.50 (55%) in r²SCAN+rVV10, 0.35 (39%) in optB88-vdW and 0.16 (18%) in RPBE. On average rev-vdW-DF2 put the 7 from the gas 0.56 eV (77%) too low, the 5 splittings on the surface 0.29 eV (31%) too low and the 3 recombinations 0.28 eV (22%) too high. In rev-vdW-DF2, 29 differences between them of over 0.2 eV (0.87 on average) were 58% off, and 86% had the right sign. So rev-vdW-DF2 missed our pass mark (0.2 eV and 25%, with differences under 50% off and 85% right in sign). RPBE met it. Trends between faces are barely tested. No measured case had a halogen, a precursor or a large ligand, or was on Mo or a silicide.", "A random 162 steps were searched again on PET-MAD alone, about three times as hard and from another seed. In rev-vdW-DF2 its top was over 0.1 eV lower (about 14% of a typical barrier) in 24, and that much higher in 11. Only 10 of the lower ones were converged saddles that lead to the products, and those were at most 0.5 eV lower.", "As a test of the program alone, VASP made r²SCAN+rVV10 single points on the same structures for 1099 steps of smaller fragments without spin. Its barriers differed from our DFT code's by a mean 0.004 eV (0.6% of their mean size), and by at most 0.03."], "outcome": "The top is a saddle that was converged on DFT's forces, with a negative curvature along its mode. DFT relaxations from its two sides gave the structures before and after it. Those could stop at 0.05 eV/Å, so either may be a shelf and no true minimum.", "top_above_the_reactants_eV": {"rev-vdW-DF2": 0.81, "r²SCAN+rVV10": 1.13, "optB88-vdW": 0.87, "RPBE": 0.96, "range": "0.32 eV, 34% of their mean size (0.32 eV without RPBE)"}, "reaction_energy_eV": {"rev-vdW-DF2": 0.31, "r²SCAN+rVV10": 0.56, "optB88-vdW": 0.36, "RPBE": 0.43, "range": "0.25 eV, 60% of their mean size (0.25 eV without RPBE)", "signs": "agree"}, "rates": {"about": "By transition-state theory, at kT/h over the highest in free energy of the top and the two sides, with no tunnelling, diffusion or count of equivalent paths. Where two fragments meet, a constant is per site, and is to be multiplied by both coverages. The adsorbate's atoms vibrate harmonically on a rigid slab, with imaginary modes and those under 50 cm⁻¹ raised to that, which understates the entropy of what is loosely bound.", "°C": [200, 300, 400], "forward": {"rev-vdW-DF2_zero_point_change_to_the_top_eV": -0.18, "rev-vdW-DF2_prefactor_over_the_top_at_300_°C_per_s": "9.2e+12", "log10_rate_constant_per_s": {"rev-vdW-DF2": [6.2, 7.4, 8.3], "r²SCAN+rVV10": [2.8, 4.6, 5.9], "optB88-vdW": [5.5, 6.9, 7.9], "RPBE": [4.6, 6.1, 7.2], "range": [3.4, 2.8, 2.4], "range_without_RPBE": [3.4, 2.8, 2.4]}}, "backward": {"rev-vdW-DF2_zero_point_change_to_the_top_eV": -0.04, "rev-vdW-DF2_prefactor_over_the_top_at_300_°C_per_s": "1.8e+13", "log10_rate_constant_per_s": {"rev-vdW-DF2": [8.2, 9.1, 9.8], "r²SCAN+rVV10": [7.5, 8.6, 9.3], "optB88-vdW": [8.1, 9.1, 9.8], "RPBE": [7.9, 8.9, 9.6], "range": [0.7, 0.5, 0.5], "range_without_RPBE": [0.7, 0.5, 0.5]}}}, "in_rev-vdW-DF2": {"apart": {"CH2C(O)CHCO*": "C to 1 Co (×3); O to 2 Co; C to 3 Co; O to 1 Co", "CHC(O)CHCO*": "C to 3 Co; C to 1 Co (×2); O to 2 Co; C to 2 Co; O to 1 Co", "H*": "H to 3 Co"}, "along_the_path": {"before": {"eV_against_the_top_on_the_structures_mesh": -0.81, "parting_C1–H2_Å": 1.11, "bonded": "C to 1 Co (×3); O to 2 Co; C to 3 Co; O to 1 Co"}, "top": {"eV_against_the_top_on_the_structures_mesh": 0.0, "parting_C1–H2_Å": 1.77, "bonded": "C to 3 Co; H to 1 Co; C to 1 Co (×2); O to 2 Co; C to 2 Co; O to 1 Co"}, "after": {"eV_against_the_top_on_the_structures_mesh": -0.49, "parting_C1–H2_Å": 2.98, "bonded": "C to 3 Co; H to 3 Co; C to 1 Co (×2); O to 2 Co; C to 2 Co; O to 1 Co"}}, "at_the_top": {"bonds_to_the_slab_Å": {"C1–Co(s)": [1.94, 2.0, 2.17], "H2–Co(s)": [1.52], "C4–Co(s)": [1.99], "O5–Co(s)": [2.03, 2.1], "C6–Co(s)": [2.26], "C8–Co(s)": [1.92, 2.09], "O9–Co(s)": [1.97]}, "own_bonds_Å": {"C1–H3": 1.11, "C1–C4": 1.47, "C4–O5": 1.36, "C4–C6": 1.47, "C6–H7": 1.1, "C6–C8": 1.43, "C8–O9": 1.3}, "bader_charge_e": -1.54, "bader_charges_e": {"C1": -0.37, "H2": -0.07, "H3": 0.06, "C4": 0.5, "O5": -1.05, "C6": -0.1, "H7": 0.07, "C8": 0.43, "O9": -1.03}, "work_function_eV": {"clean": 5.21, "with_it": 5.04}, "d_band_centre_of_the_bonded_atoms_when_clean_eV": -1.39, "moment_of_the_cell_μB": {"clean": 106.89, "with_it": 104.32}, "largest_move_of_a_slab_atom_Å": 0.22, "wavenumbers_cm-1": "784i 142 157 176 222 269 298 320 337 401 449 481 567 579 616 718 759 849 1002 1076 1135 1199 1243 1352 1800 2817 3023", "structure_Å": "C1 0.00 0.00 1.42; H2 -0.10 -1.76 1.61; H3 0.83 0.40 2.05; C4 -1.32 0.57 1.73; O5 -2.41 -0.23 1.66; C6 -1.57 1.97 2.08; H7 -2.32 2.18 2.86; C8 -0.78 3.04 1.57; O9 -0.83 4.27 1.98; Co(s) 0.26 -1.46 0.16; Co(s) -0.91 0.69 -0.21; Co(s) 1.51 0.68 0.02; Co(s) -2.26 -1.50 0.08; Co(s) -3.49 0.62 0.07; Co(s) -2.21 2.75 0.06; Co(s) 0.30 2.81 0.00; Co(s) -0.96 4.97 0.15"}}, "run_times": ["a search for a fragment's poses with the learned potential PET-MAD (73 atoms): 1,268 s on 16 vCPUs (Intel Xeon).", "a search for a step's saddles with the learned potential PET-MAD (73 atoms): 1,249 s on 16 vCPUs (AMD EPYC).", "rev-vdW-DF2 search for a saddle and its ends in our DFT code, with the learned potential PET-MAD choosing the steps (73 atoms): 1,000 s on 16 vCPUs (AMD EPYC).", "rev-vdW-DF2 relaxation of a slab in our DFT code (64 atoms): 82 s on 16 vCPUs (Intel Xeon).", "rev-vdW-DF2 single point on a slab in our DFT code, with a search for lower electronic states, 3 runs (64 to 73 atoms): 138 to 294 s each on 16 vCPUs (AMD EPYC, Intel Xeon).", "r²SCAN+rVV10 single point on a slab in our DFT code, with a search for lower electronic states, 2 runs (64 to 73 atoms): 241 to 353 s each on 16 vCPUs (AMD EPYC, Intel Xeon).", "optB88-vdW single point on a slab in our DFT code, with a search for lower electronic states, 2 runs (64 to 73 atoms): 277 to 360 s each on 16 vCPUs (Intel Xeon).", "RPBE single point on a slab in our DFT code, with a search for lower electronic states, 2 runs (64 to 73 atoms): 124 to 296 s each on 16 vCPUs (AMD EPYC, Intel Xeon).", "searches for saddles and their ends with a learned potential, and not DFT (73 atoms): 11 s on one shared H100.", "rev-vdW-DF2 force constants of an adsorbate by finite differences in our DFT code, 2 runs (73 atoms): 818 to 1,104 s each on 16 vCPUs (Intel Xeon)."]}